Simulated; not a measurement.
{"series": "A molecule breaks one of a surface atom's bonds (the etchant: H₂O; the proton's relay: none; the surface: α-cristobalite SiO₂(101) with 4.9 X per nm²; the site: 1; the bond: to *O (a back bond); the atom's end groups: X; the atom's bonds to the solid: 3)", "what_changes": "the halogen X", "about": "These values are gathered from the members' own records, and the series may have further members that aren't given here. A pair of members is compared in the methods that have both. The methods disagree on it if two put it in opposite orders, each by more than any stated margin, and it's otherwise too close to tell if one is within that margin. Signs are counted likewise. A percentage is null where the mean size is within the margin. Agreement between methods doesn't show that they're right.", "quantities": [{"quantity": "the barrier from the lowest earlier minimum on the surface to the saddle, in eV", "methods_and_checks": ["Plane-wave PAW DFT on slabs in VASP 6.6.1, with no zero-point terms. A learned potential proposed the structures, r²SCAN+rVV10 converged them, and any other method is a single point on those. Where 17 saddles from the same search were set against experiments, mostly for small molecules on silicon and metals, r²SCAN+rVV10's energy from the gas was off by 0.38 eV on average (70% of their mean size), and too low in 16. Against seven measured activation energies of eliminations from silanes, halodisilanes and germanes in the gas, r²SCAN+rVV10 with zero-point terms was off by 0.18 eV on average (8%), and missed our mark on the changes between like reactions (0.28 eV off, or about 100% of their mean size). On those molecules ωB97M-V (7%) and CCSD(T) (5%) met our marks. The highest step of one atom's removal didn't predict the measured activation energies of eight whole etches of Si and SiO₂, and missed our mark. Three of those, all by halogens or their atoms, had a stage for which no path to a stable product was found, and the other five were off by 0.8 eV on average (about 80%). These checks, and any counts of repeated searches, are from calculations in our DFT code, another code. The quickest 26 of 28 steps that were searched afresh in both codes had the same sort of outcome, though in one a search found only a part of the path. Their r²SCAN+rVV10 barriers and other energies differed by a mean 0.018 eV (under 2%), and by at most 0.05 eV but for two reaction energies (0.13 and 0.28 eV), whose searches probably found different products. The other 2 weren't compared. RPBE has no dispersion term, so can put a state that dispersion binds, as it does a large adsorbed molecule, far too high. The methods' agreement is therefore also counted without it. A value “on a cluster” is a hybrid's on the slab, corrected to the named method on a cluster that is cut from it, and so isn't independent of that hybrid's."], "members": [{"member": "F", "r²SCAN+rVV10": 1.24, "CCSD(T) on a cluster": 1.47, "HSE06-D3(BJ)": 1.3, "rev-vdW-DF2": 1.2, "RPBE": 1.42, "ωB97M-V on a cluster": 1.36}, {"member": "Cl", "r²SCAN+rVV10": 1.34, "CCSD(T) on a cluster": 1.53, "HSE06-D3(BJ)": 1.37, "rev-vdW-DF2": 1.25, "RPBE": 1.43, "ωB97M-V on a cluster": 1.4}], "agreement": {"margin": 0.03, "all methods but CCSD(T) on a cluster and RPBE and ωB97M-V on a cluster": {"on_each_member's_sign": {"agree": 2, "disagree": 0}, "on_each_pair's_order": {"agree": 1, "disagree": 0}}, "all methods": {"on_each_member's_sign": {"agree": 2, "disagree": 0}, "on_each_pair's_order": {"agree": 0, "disagree": 0, "too_close_to_tell": 1}}, "HSE06-D3(BJ) against r²SCAN+rVV10": {"on_each_member's_sign": {"agree": 2, "disagree": 0}, "on_each_pair's_order": {"agree": 1, "disagree": 0}, "mean_difference": 0.045, "mean_absolute_difference_as_percent_of_the_mean_size": 3.5, "mean_absolute_difference_in_changes_between_members_as_percent_of_their_mean_size": 30.0}, "rev-vdW-DF2 against r²SCAN+rVV10": {"on_each_member's_sign": {"agree": 2, "disagree": 0}, "on_each_pair's_order": {"agree": 1, "disagree": 0}, "mean_difference": -0.065, "mean_absolute_difference_as_percent_of_the_mean_size": 5.0, "mean_absolute_difference_in_changes_between_members_as_percent_of_their_mean_size": 50.0}, "CCSD(T) on a cluster against r²SCAN+rVV10": {"on_each_member's_sign": {"agree": 2, "disagree": 0}, "on_each_pair's_order": {"agree": 1, "disagree": 0}, "mean_difference": 0.21, "mean_absolute_difference_as_percent_of_the_mean_size": 16.3, "mean_absolute_difference_in_changes_between_members_as_percent_of_their_mean_size": 40.0}, "RPBE against r²SCAN+rVV10": {"on_each_member's_sign": {"agree": 2, "disagree": 0}, "on_each_pair's_order": {"agree": 0, "disagree": 0, "too_close_to_tell": 1}, "mean_difference": 0.135, "mean_absolute_difference_as_percent_of_the_mean_size": 10.5, "mean_absolute_difference_in_changes_between_members_as_percent_of_their_mean_size": 90.0}, "ωB97M-V on a cluster against r²SCAN+rVV10": {"on_each_member's_sign": {"agree": 2, "disagree": 0}, "on_each_pair's_order": {"agree": 1, "disagree": 0}, "mean_difference": 0.09, "mean_absolute_difference_as_percent_of_the_mean_size": 7.0, "mean_absolute_difference_in_changes_between_members_as_percent_of_their_mean_size": 60.0}}}, {"quantity": "the largest rise on the whole way from the reactants to the products, any desorption included, in eV", "methods_and_checks": ["Plane-wave PAW DFT on slabs in VASP 6.6.1, with no zero-point terms. A learned potential proposed the structures, r²SCAN+rVV10 converged them, and any other method is a single point on those. Where 17 saddles from the same search were set against experiments, mostly for small molecules on silicon and metals, r²SCAN+rVV10's energy from the gas was off by 0.38 eV on average (70% of their mean size), and too low in 16. Against seven measured activation energies of eliminations from silanes, halodisilanes and germanes in the gas, r²SCAN+rVV10 with zero-point terms was off by 0.18 eV on average (8%), and missed our mark on the changes between like reactions (0.28 eV off, or about 100% of their mean size). On those molecules ωB97M-V (7%) and CCSD(T) (5%) met our marks. The highest step of one atom's removal didn't predict the measured activation energies of eight whole etches of Si and SiO₂, and missed our mark. Three of those, all by halogens or their atoms, had a stage for which no path to a stable product was found, and the other five were off by 0.8 eV on average (about 80%). These checks, and any counts of repeated searches, are from calculations in our DFT code, another code. The quickest 26 of 28 steps that were searched afresh in both codes had the same sort of outcome, though in one a search found only a part of the path. Their r²SCAN+rVV10 barriers and other energies differed by a mean 0.018 eV (under 2%), and by at most 0.05 eV but for two reaction energies (0.13 and 0.28 eV), whose searches probably found different products. The other 2 weren't compared. RPBE has no dispersion term, so can put a state that dispersion binds, as it does a large adsorbed molecule, far too high. The methods' agreement is therefore also counted without it. A value “on a cluster” is a hybrid's on the slab, corrected to the named method on a cluster that is cut from it, and so isn't independent of that hybrid's."], "members": [{"member": "F", "r²SCAN+rVV10": 1.24, "CCSD(T) on a cluster": 1.47, "HSE06-D3(BJ)": 1.3, "rev-vdW-DF2": 1.2, "RPBE": 1.47, "ωB97M-V on a cluster": 1.36}, {"member": "Cl", "r²SCAN+rVV10": 1.34, "CCSD(T) on a cluster": 1.53, "HSE06-D3(BJ)": 1.37, "rev-vdW-DF2": 1.25, "RPBE": 1.63, "ωB97M-V on a cluster": 1.4}], "agreement": {"margin": 0.03, "all methods but CCSD(T) on a cluster and RPBE and ωB97M-V on a cluster": {"on_each_member's_sign": {"agree": 2, "disagree": 0}, "on_each_pair's_order": {"agree": 1, "disagree": 0}}, "all methods": {"on_each_member's_sign": {"agree": 2, "disagree": 0}, "on_each_pair's_order": {"agree": 1, "disagree": 0}}, "HSE06-D3(BJ) against r²SCAN+rVV10": {"on_each_member's_sign": {"agree": 2, "disagree": 0}, "on_each_pair's_order": {"agree": 1, "disagree": 0}, "mean_difference": 0.045, "mean_absolute_difference_as_percent_of_the_mean_size": 3.5, "mean_absolute_difference_in_changes_between_members_as_percent_of_their_mean_size": 30.0}, "rev-vdW-DF2 against r²SCAN+rVV10": {"on_each_member's_sign": {"agree": 2, "disagree": 0}, "on_each_pair's_order": {"agree": 1, "disagree": 0}, "mean_difference": -0.065, "mean_absolute_difference_as_percent_of_the_mean_size": 5.0, "mean_absolute_difference_in_changes_between_members_as_percent_of_their_mean_size": 50.0}, "CCSD(T) on a cluster against r²SCAN+rVV10": {"on_each_member's_sign": {"agree": 2, "disagree": 0}, "on_each_pair's_order": {"agree": 1, "disagree": 0}, "mean_difference": 0.21, "mean_absolute_difference_as_percent_of_the_mean_size": 16.3, "mean_absolute_difference_in_changes_between_members_as_percent_of_their_mean_size": 40.0}, "RPBE against r²SCAN+rVV10": {"on_each_member's_sign": {"agree": 2, "disagree": 0}, "on_each_pair's_order": {"agree": 1, "disagree": 0}, "mean_difference": 0.26, "mean_absolute_difference_as_percent_of_the_mean_size": 20.2, "mean_absolute_difference_in_changes_between_members_as_percent_of_their_mean_size": 60.0}, "ωB97M-V on a cluster against r²SCAN+rVV10": {"on_each_member's_sign": {"agree": 2, "disagree": 0}, "on_each_pair's_order": {"agree": 1, "disagree": 0}, "mean_difference": 0.09, "mean_absolute_difference_as_percent_of_the_mean_size": 7.0, "mean_absolute_difference_in_changes_between_members_as_percent_of_their_mean_size": 60.0}}}, {"quantity": "the saddle's energy from the gas, in eV", "methods_and_checks": ["Plane-wave PAW DFT on slabs in VASP 6.6.1, with no zero-point terms. A learned potential proposed the structures, r²SCAN+rVV10 converged them, and any other method is a single point on those. Where 17 saddles from the same search were set against experiments, mostly for small molecules on silicon and metals, r²SCAN+rVV10's energy from the gas was off by 0.38 eV on average (70% of their mean size), and too low in 16. Against seven measured activation energies of eliminations from silanes, halodisilanes and germanes in the gas, r²SCAN+rVV10 with zero-point terms was off by 0.18 eV on average (8%), and missed our mark on the changes between like reactions (0.28 eV off, or about 100% of their mean size). On those molecules ωB97M-V (7%) and CCSD(T) (5%) met our marks. The highest step of one atom's removal didn't predict the measured activation energies of eight whole etches of Si and SiO₂, and missed our mark. Three of those, all by halogens or their atoms, had a stage for which no path to a stable product was found, and the other five were off by 0.8 eV on average (about 80%). These checks, and any counts of repeated searches, are from calculations in our DFT code, another code. The quickest 26 of 28 steps that were searched afresh in both codes had the same sort of outcome, though in one a search found only a part of the path. Their r²SCAN+rVV10 barriers and other energies differed by a mean 0.018 eV (under 2%), and by at most 0.05 eV but for two reaction energies (0.13 and 0.28 eV), whose searches probably found different products. The other 2 weren't compared. RPBE has no dispersion term, so can put a state that dispersion binds, as it does a large adsorbed molecule, far too high. The methods' agreement is therefore also counted without it. A value “on a cluster” is a hybrid's on the slab, corrected to the named method on a cluster that is cut from it, and so isn't independent of that hybrid's."], "members": [{"member": "F", "r²SCAN+rVV10": 0.89, "CCSD(T) on a cluster": 1.21, "HSE06-D3(BJ)": 1.04, "rev-vdW-DF2": 0.92, "RPBE": 1.47, "ωB97M-V on a cluster": 1.08}, {"member": "Cl", "r²SCAN+rVV10": 1.05, "CCSD(T) on a cluster": 1.34, "HSE06-D3(BJ)": 1.18, "rev-vdW-DF2": 1.04, "RPBE": 1.63, "ωB97M-V on a cluster": 1.21}], "agreement": {"margin": 0.03, "all methods but CCSD(T) on a cluster and RPBE and ωB97M-V on a cluster": {"on_each_member's_sign": {"agree": 2, "disagree": 0}, "on_each_pair's_order": {"agree": 1, "disagree": 0}}, "all methods": {"on_each_member's_sign": {"agree": 2, "disagree": 0}, "on_each_pair's_order": {"agree": 1, "disagree": 0}}, "HSE06-D3(BJ) against r²SCAN+rVV10": {"on_each_member's_sign": {"agree": 2, "disagree": 0}, "on_each_pair's_order": {"agree": 1, "disagree": 0}, "mean_difference": 0.14, "mean_absolute_difference_as_percent_of_the_mean_size": 14.4, "mean_absolute_difference_in_changes_between_members_as_percent_of_their_mean_size": 12.5}, "rev-vdW-DF2 against r²SCAN+rVV10": {"on_each_member's_sign": {"agree": 2, "disagree": 0}, "on_each_pair's_order": {"agree": 1, "disagree": 0}, "mean_difference": 0.01, "mean_absolute_difference_as_percent_of_the_mean_size": 2.1, "mean_absolute_difference_in_changes_between_members_as_percent_of_their_mean_size": 25.0}, "CCSD(T) on a cluster against r²SCAN+rVV10": {"on_each_member's_sign": {"agree": 2, "disagree": 0}, "on_each_pair's_order": {"agree": 1, "disagree": 0}, "mean_difference": 0.305, "mean_absolute_difference_as_percent_of_the_mean_size": 31.4, "mean_absolute_difference_in_changes_between_members_as_percent_of_their_mean_size": 18.7}, "RPBE against r²SCAN+rVV10": {"on_each_member's_sign": {"agree": 2, "disagree": 0}, "on_each_pair's_order": {"agree": 1, "disagree": 0}, "mean_difference": 0.58, "mean_absolute_difference_as_percent_of_the_mean_size": 59.8, "mean_absolute_difference_in_changes_between_members_as_percent_of_their_mean_size": 0.0}, "ωB97M-V on a cluster against r²SCAN+rVV10": {"on_each_member's_sign": {"agree": 2, "disagree": 0}, "on_each_pair's_order": {"agree": 1, "disagree": 0}, "mean_difference": 0.175, "mean_absolute_difference_as_percent_of_the_mean_size": 18.0, "mean_absolute_difference_in_changes_between_members_as_percent_of_their_mean_size": 18.8}}}, {"quantity": "the adsorption energy, in eV", "methods_and_checks": ["Plane-wave PAW DFT on slabs in VASP 6.6.1, with no zero-point terms. A learned potential proposed the structures, r²SCAN+rVV10 converged them, and any other method is a single point on those. Where 17 saddles from the same search were set against experiments, mostly for small molecules on silicon and metals, r²SCAN+rVV10's energy from the gas was off by 0.38 eV on average (70% of their mean size), and too low in 16. Against seven measured activation energies of eliminations from silanes, halodisilanes and germanes in the gas, r²SCAN+rVV10 with zero-point terms was off by 0.18 eV on average (8%), and missed our mark on the changes between like reactions (0.28 eV off, or about 100% of their mean size). On those molecules ωB97M-V (7%) and CCSD(T) (5%) met our marks. The highest step of one atom's removal didn't predict the measured activation energies of eight whole etches of Si and SiO₂, and missed our mark. Three of those, all by halogens or their atoms, had a stage for which no path to a stable product was found, and the other five were off by 0.8 eV on average (about 80%). These checks, and any counts of repeated searches, are from calculations in our DFT code, another code. The quickest 26 of 28 steps that were searched afresh in both codes had the same sort of outcome, though in one a search found only a part of the path. Their r²SCAN+rVV10 barriers and other energies differed by a mean 0.018 eV (under 2%), and by at most 0.05 eV but for two reaction energies (0.13 and 0.28 eV), whose searches probably found different products. The other 2 weren't compared. RPBE has no dispersion term, so can put a state that dispersion binds, as it does a large adsorbed molecule, far too high. The methods' agreement is therefore also counted without it. A value “on a cluster” is a hybrid's on the slab, corrected to the named method on a cluster that is cut from it, and so isn't independent of that hybrid's."], "members": [{"member": "F", "r²SCAN+rVV10": -0.35, "CCSD(T) on a cluster": -0.26, "HSE06-D3(BJ)": -0.26, "rev-vdW-DF2": -0.27, "RPBE": 0.05, "ωB97M-V on a cluster": -0.28}, {"member": "Cl", "r²SCAN+rVV10": -0.29, "CCSD(T) on a cluster": -0.18, "HSE06-D3(BJ)": -0.2, "rev-vdW-DF2": -0.21, "RPBE": 0.2, "ωB97M-V on a cluster": -0.19}], "agreement": {"margin": 0.03, "all methods but CCSD(T) on a cluster and RPBE and ωB97M-V on a cluster": {"on_each_member's_sign": {"agree": 2, "disagree": 0}, "on_each_pair's_order": {"agree": 1, "disagree": 0}}, "all methods": {"on_each_member's_sign": {"agree": 0, "disagree": 2}, "on_each_pair's_order": {"agree": 1, "disagree": 0}}, "HSE06-D3(BJ) against r²SCAN+rVV10": {"on_each_member's_sign": {"agree": 2, "disagree": 0}, "on_each_pair's_order": {"agree": 1, "disagree": 0}, "mean_difference": 0.09, "mean_absolute_difference_as_percent_of_the_mean_size": 28.1, "mean_absolute_difference_in_changes_between_members_as_percent_of_their_mean_size": 0.0}, "rev-vdW-DF2 against r²SCAN+rVV10": {"on_each_member's_sign": {"agree": 2, "disagree": 0}, "on_each_pair's_order": {"agree": 1, "disagree": 0}, "mean_difference": 0.08, "mean_absolute_difference_as_percent_of_the_mean_size": 25.0, "mean_absolute_difference_in_changes_between_members_as_percent_of_their_mean_size": 0.0}, "CCSD(T) on a cluster against r²SCAN+rVV10": {"on_each_member's_sign": {"agree": 2, "disagree": 0}, "on_each_pair's_order": {"agree": 1, "disagree": 0}, "mean_difference": 0.1, "mean_absolute_difference_as_percent_of_the_mean_size": 31.2, "mean_absolute_difference_in_changes_between_members_as_percent_of_their_mean_size": 33.3}, "RPBE against r²SCAN+rVV10": {"on_each_member's_sign": {"agree": 0, "disagree": 2}, "on_each_pair's_order": {"agree": 1, "disagree": 0}, "mean_difference": 0.445, "mean_absolute_difference_as_percent_of_the_mean_size": 139.1, "mean_absolute_difference_in_changes_between_members_as_percent_of_their_mean_size": 150.0}, "ωB97M-V on a cluster against r²SCAN+rVV10": {"on_each_member's_sign": {"agree": 2, "disagree": 0}, "on_each_pair's_order": {"agree": 1, "disagree": 0}, "mean_difference": 0.085, "mean_absolute_difference_as_percent_of_the_mean_size": 26.6, "mean_absolute_difference_in_changes_between_members_as_percent_of_their_mean_size": 50.0}}}, {"quantity": "the reaction energy, in eV", "methods_and_checks": ["Plane-wave PAW DFT on slabs in VASP 6.6.1, with no zero-point terms. A learned potential proposed the structures, r²SCAN+rVV10 converged them, and any other method is a single point on those. Where 17 saddles from the same search were set against experiments, mostly for small molecules on silicon and metals, r²SCAN+rVV10's energy from the gas was off by 0.38 eV on average (70% of their mean size), and too low in 16. Against seven measured activation energies of eliminations from silanes, halodisilanes and germanes in the gas, r²SCAN+rVV10 with zero-point terms was off by 0.18 eV on average (8%), and missed our mark on the changes between like reactions (0.28 eV off, or about 100% of their mean size). On those molecules ωB97M-V (7%) and CCSD(T) (5%) met our marks. The highest step of one atom's removal didn't predict the measured activation energies of eight whole etches of Si and SiO₂, and missed our mark. Three of those, all by halogens or their atoms, had a stage for which no path to a stable product was found, and the other five were off by 0.8 eV on average (about 80%). These checks, and any counts of repeated searches, are from calculations in our DFT code, another code. The quickest 26 of 28 steps that were searched afresh in both codes had the same sort of outcome, though in one a search found only a part of the path. Their r²SCAN+rVV10 barriers and other energies differed by a mean 0.018 eV (under 2%), and by at most 0.05 eV but for two reaction energies (0.13 and 0.28 eV), whose searches probably found different products. The other 2 weren't compared. RPBE has no dispersion term, so can put a state that dispersion binds, as it does a large adsorbed molecule, far too high. The methods' agreement is therefore also counted without it. A value “on a cluster” is a hybrid's on the slab, corrected to the named method on a cluster that is cut from it, and so isn't independent of that hybrid's."], "members": [{"member": "F", "note": "It's to the lowest product found, which is at another bond or site than the path. The path's own is +0.30 eV in r²SCAN+rVV10.", "r²SCAN+rVV10": -0.16, "HSE06-D3(BJ)": -0.05, "rev-vdW-DF2": -0.09, "RPBE": 0.27}, {"member": "Cl", "r²SCAN+rVV10": -0.14, "CCSD(T) on a cluster": 0.05, "HSE06-D3(BJ)": -0.01, "rev-vdW-DF2": -0.07, "RPBE": 0.43, "ωB97M-V on a cluster": -0.02}], "agreement": {"margin": 0.03, "all methods but RPBE and CCSD(T) on a cluster and ωB97M-V on a cluster": {"on_each_member's_sign": {"agree": 1, "disagree": 0, "too_close_to_tell": 1}, "on_each_pair's_order": {"agree": 0, "disagree": 0, "too_close_to_tell": 1}}, "all methods": {"on_each_member's_sign": {"agree": 0, "disagree": 2}, "on_each_pair's_order": {"agree": 0, "disagree": 0, "too_close_to_tell": 1}}, "HSE06-D3(BJ) against r²SCAN+rVV10": {"on_each_member's_sign": {"agree": 1, "disagree": 0, "too_close_to_tell": 1}, "on_each_pair's_order": {"agree": 0, "disagree": 0, "too_close_to_tell": 1}, "mean_difference": 0.12, "mean_absolute_difference_as_percent_of_the_mean_size": 80.0, "mean_absolute_difference_in_changes_between_members_as_percent_of_their_mean_size": null}, "rev-vdW-DF2 against r²SCAN+rVV10": {"on_each_member's_sign": {"agree": 2, "disagree": 0}, "on_each_pair's_order": {"agree": 0, "disagree": 0, "too_close_to_tell": 1}, "mean_difference": 0.07, "mean_absolute_difference_as_percent_of_the_mean_size": 46.7, "mean_absolute_difference_in_changes_between_members_as_percent_of_their_mean_size": null}, "RPBE against r²SCAN+rVV10": {"on_each_member's_sign": {"agree": 0, "disagree": 2}, "on_each_pair's_order": {"agree": 0, "disagree": 0, "too_close_to_tell": 1}, "mean_difference": 0.5, "mean_absolute_difference_as_percent_of_the_mean_size": 333.3, "mean_absolute_difference_in_changes_between_members_as_percent_of_their_mean_size": null}}}]}